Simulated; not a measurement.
{"formula": "PaAt4", "space_group": "C2/m", "property": "magnetic ground state among collinear orders", "method": {"name": "r²SCAN+rVV10", "program": "dft", "known_error": "On compounds of Ce, Yb and the actinides in our tests, it told rightly whether a magnet has a net moment or is an antiferromagnet in 29 of 41, and gave moments to 30 of 43 that have no magnetic order."}, "notes": ["The moments are spins alone, and a site's is that within a sphere whose radius is about 0.4 of its atom's shortest bond.", "The values with spin–orbit coupling rest on a further run, with no atom moved and the spins started along c. All the others leave it out.", "Nearly all the compounds of At from which the hull is built are copies of like elements' compounds, so a missing competing phase is likelier than usual.", "Few compounds of Pa have been made, so a missing competing phase is likelier than usual.", "Spin–orbit coupling, left out unless a result names it, is strong in At. In our r²SCAN tests it raised four astatides' formation energies by 0.2 eV per At atom, lowered KAtF₄'s by as much, and narrowed the astatides' gaps by up to 0.9 eV.", "A partly filled 5f shell has several states in r²SCAN, and a calculation can end in one that is up to 0.1 eV per atom above the lowest, with another gap and another ranking of the magnetic orders.", "The moments on protactinium are the spins alone, without the orbital moment, which opposes the spin and is usually as large or larger. The real moments on protactinium, and their order, may be quite different, or they may vanish.", "With moments on an open 5f shell, the gap in r²SCAN+rVV10 was typically one to two thirds of HSE06's in our tests, both without spin–orbit coupling, which may narrow them.", "With spin–orbit coupling a gap in r²SCAN+rVV10 is usually too narrow, so it needn't be nearer the real one than the gap without."], "caution": "Some of these results are doubtful; see the notes after them.", "structure": {"cell": {"a": 12.179, "b": 9.857, "c": 7.907, "beta": 94.89}, "sites": [["Pa", "4i", 0.1968, 0, 0.4421], ["At", "4i", 0.0574, 0, 0.7642], ["At", "4i", 0.3326, 0, 0.1406], ["At", "8j", 0.131, 0.3093, 0.3349]], "relaxed_in": "r²SCAN+rVV10", "starting_structure": "a guess, made by putting other elements into another crystal's structure, with its cell estimated from like compounds, by learned potentials and a fit to DFT's volumes"}, "values": {"magnetic_order": "antiferromagnetic", "kind_of_order_is_decided_in_this_method": false, "net_moment_μB_per_formula_unit": 0.0, "site_moments_μB": {"Pa": [1.03, -1.03]}, "with_spin_orbit": {"sizes_of_spin_moments_μB": {"Pa": 0.97}}, "without_it_on_the_same_k_points": {"sizes_of_spin_moments_μB": {"Pa": 1.03}}, "list_of_orders": [{"order": "the ground state's order (spins opposed in none of the Pa–Pa pairs at 4.96 Å, half at 5.16 Å and all at 7.91 Å)", "energy_meV_per_magnetic_atom": -0.6}, {"order": "spins opposed in none of the Pa–Pa pairs at 4.96 Å, all at 5.16 Å and all at 7.91 Å", "energy_meV_per_magnetic_atom": -0.6}, {"order": "spins opposed in none of the Pa–Pa pairs at 4.96 Å, half at 5.16 Å and none at 7.91 Å", "energy_meV_per_magnetic_atom": -0.5}, {"order": "spins opposed in none of the Pa–Pa pairs at 4.96 Å, none at 5.16 Å and all at 7.91 Å", "energy_meV_per_magnetic_atom": -0.3}, {"order": "parallel spins", "energy_meV_per_magnetic_atom": 0}, {"order": "spins opposed in all of the Pa–Pa pairs at 4.96 Å, all at 5.16 Å and none at 7.91 Å", "energy_meV_per_magnetic_atom": 1.4}]}, "ground_state": {"method": "r²SCAN+rVV10", "program": "dft", "energy_above_hull_meV_per_atom": 5}, "notes_on_the_results": {"notes": ["By their coarse meshes of k-points, the list's energies can be several meV off.", "The crystal lies 5 meV per atom above another structure of this formula, one built by analogy with a form of ThI₄, in space group P2_1/c.", "The magnetic order is undecided, since the lowest states are too close to rank with confidence. One of them has a net moment of 1.0 μB per formula unit, and the values are for another. Spins are parallel out to 4.96 Å, and opposed in half of the Pa–Pa pairs at 5.16 Å and in all at 7.36 Å. The spins form (1 1 −1) layers 2.9 Å apart, two up and two down.", "This is the lowest state found from 13 collinear starts. The list's distances and energies, per Pa, are from rougher runs with fewer k-points, on the structure relaxed from parallel spins. With the full k-points, and relaxed only where that promised a gain, this state lies 0.8 meV per Pa below parallel spins. Relaxing this order promised next to no gain, so its structure is the one to which the parallel start relaxed. The gap depends on the order: in r²SCAN+rVV10 and on the same k-points, another state, with a net moment of 1.0 μB per formula unit, has a gap that is 0.07 eV narrower. In the rougher runs, an opposed order at +1.4 meV per Pa has a gap in r²SCAN+rVV10 that is 0.19 eV wider than parallel spins'. The list leaves out further states, from −0.3 up.", "The ground state's band edges weren't searched for again with spin–orbit coupling, so its gap with that may be too wide."]}}